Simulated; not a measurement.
{"formula": "Ca3GaAl3", "space_group": "C2/m", "property": "orbital make-up of the electronic states", "method": {"name": "r²SCAN, with Löwdin's projections of the states", "program": "our DFT code", "known_error": "In our tests on 61 crystals, our DFT code and VASP agreed within 0.05 eV on a centre and 1 point on a share nine times in ten, but another choice of orbitals often changes a share by 10 to 60% of itself, and typically moves a centre by 0.1 eV, or by 0.3 for an early metal's d and 0.7 for a metal's p."}, "notes": ["Our DFT code projects the states on free atoms' orbitals, made orthogonal by Löwdin's method, and our own script averages over energy, so counts and shares are approximate.", "A shell's centre is the mean energy of the middle 80% of its filled states, over all its element's atoms, and its marks are the means around their 10% and 90% points. Its count includes its share of the bonds, so a formally empty shell has one too.", "Energies are from the Fermi level, and states are counted down to −17 eV. A shell may have gaps between its marks, so its centre is a mean and needn't be a level. Weight in a distant band can pull a mark far out, and the centre too.", "Densities of states are of both spins, and are converged to about 5%, except beside narrow peaks and in dips. Those at the Fermi level are averaged over about 0.1 eV, so beside a steep edge they take in its tail.", "The rest of the states lies in shells that aren't named, such as most elements' outer s, or in no orbital, as between the atoms. Most metals' empty p shells aren't projected on, so their neighbours' counts and shares take in part of that weight.", "The empty d shell of Ca is projected on for the shares, and not for the counts.", "The d shell of Ca is wide enough to take in part of the neighbours' states, so its weight at the Fermi level can be too high."], "structure": {"cell": {"a": 11.086, "b": 4.5, "c": 15.151, "beta": 109.87}, "sites": [["Ca", "4i", 0.0338, 0, 0.3837], ["Ca", "4i", 0.1065, 0, 0.9213], ["Ca", "4i", 0.2485, 0, 0.2309], ["Ga", "4i", 0.2583, 0, 0.6082], ["Al", "4i", 0.362, 0, 0.4638], ["Al", "4i", 0.3993, 0, 0.9233], ["Al", "4i", 0.4552, 0, 0.7663]], "relaxed_in": "r²SCAN", "starting_structure": "a calculated one from the Alexandria database"}, "values": {"filled_shells": {"Ga 4s": {"electrons_per_atom": 1.2, "centre_eV": -6.63, "lower_mark_eV": -8.6, "upper_mark_eV": -2.8}, "Ga 4p": {"electrons_per_atom": 2.7, "centre_eV": -2.58, "lower_mark_eV": -5.8, "upper_mark_eV": -0.6}, "Al 3p": {"electrons_per_atom": 2.7, "centre_eV": -1.87, "lower_mark_eV": -5.4, "upper_mark_eV": -0.3}}, "states_at_the_fermi_level_per_eV_per_atom": 0.52, "mean_states_per_eV_per_atom_in_ranges_from_the_fermi_level": {"−1.5 to 0 eV": 0.56, "−0.3 to 0 eV": 0.5, "0 to 0.3 eV": 0.46, "0 to 1.5 eV": 0.52}, "shares_at_the_fermi_level_percent": {"Al 3p": 49, "Ca 3d": 34, "Ga 4p": 8, "Ga 4s": 1, "the rest": 9}, "states_at_the_fermi_level_per_eV_per_atom_of_its_element": {"Ca 3d": 0.41, "Ga 4s": 0.019, "Ga 4p": 0.29, "Al 3p": 0.59}}, "ground_state": {"method": "r²SCAN", "program": "our DFT code", "energy_above_hull_meV_per_atom": 56, "magnetic_order": "none"}, "notes_on_the_results": {"notes": ["Within 1.5 eV of the Fermi level the density of states, per eV and atom and averaged over about 0.1 eV, is highest (0.73) at −0.60 eV. It stays above half of that from −2.43 to +0.28 eV, which reaches beyond those 1.5 eV. Within 1.5 eV of the Fermi level it is lowest (0.30) at +0.40 eV."]}, "run_times": {"this_property": ["Our DFT code, r²SCAN single point with density of states, 2 runs (14 atoms, 9×9×9 k-mesh, 16×16×16 k-mesh for the density of states): 4.1 to 5.9 min each on 16 vCPUs (Intel Xeon).", "Of these, the runs added for the analysis of the shells (methods run: r²SCAN) used 66 vCPU-minutes.", "Of these, the runs added for the analysis of the Fermi level (methods run: r²SCAN) used 95 vCPU-minutes.", "A calculation may also rest on runs that weren't added for it."]}}